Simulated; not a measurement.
{"formula": "C9H9NO4", "space_group": "P-1", "property": "relaxed structure and formation energy", "method": {"name": "r²SCAN+rVV10", "program": "dft", "known_error": "On molecular and organic crystals with hydrogen in our tests, none with a Hubbard U, it put 14 formation energies 0.1 eV per atom below their measured enthalpies, and made volumes 5% too small, on average. Its competing phases and elements may have used any of our builds. Put on one zero, their energies agreed within 0.13 meV per atom in nine of ten, but about one magnetic run in fifty ended in another state."}, "notes": ["The hull is built from a list of measured and predicted phases of these elements, in the same method. Most of those were relaxed by a learned potential and then loosely by DFT, which in a few left the potential's cell as it was.", "The formation energy leaves out zero-point energy, which matters with so much hydrogen.", "The cohesive energy is relative to free atoms, and not to free molecules.", "An organic compound can lie far above the hull and still keep, since its bonds change only over high barriers.", "The groups are judged by their atoms' distances, and leave out bonds to metals.", "A label such as C1 counts that element's sites, in the structure's order.", "The formation energy is relative to graphite, H₂ molecules, O₂ molecules and N₂ molecules.", "Our list of phases has no other structure of this formula, so none was compared.", "In a crystal of molecules, the gap in r²SCAN+rVV10 was typically 35 to 45% narrower than by G₀W₀ in our tests."], "values": {"formation_energy_eV_per_atom": -0.273, "energy_above_hull_meV_per_atom": 322, "cohesive_energy_eV_per_atom": 4.91, "band_gap_eV": 2.64, "gap_is_direct": false, "least_direct_gap_eV": 2.66, "density_g_per_cm3": 1.55, "volume_Å3_per_atom": 9.08, "magnetic_order": "none", "covalent_groups_of_non_metals_per_formula_unit": {"C9H9NO4": 1}, "dimensions_of_bonding": 0, "is_polar": false, "nearest_neighbours_Å": {"H–O": 1.02, "C–H": 1.08, "C–O": 1.23, "O–N": 1.23, "C–C": 1.38}, "neighbours": {"C1": "2 H at 1.09 and 1.10 Å (106° apart) and 2 C at 1.50 and 1.51 Å (C–C–C 113°)", "C2 and C5": "3 C at 1.39 to 1.50 Å", "C3, C6 and C9": "1 H at 1.08 Å and 2 C at 1.38 to 1.39 Å (C–C–C 118 to 122°)", "C4": "3 H at 1.09 Å and 1 C at 1.50 Å", "C7": "2 O at 1.23 and 1.31 Å (124° apart) and 1 C at 1.51 Å", "C8": "2 C at 1.39 and 1.40 Å and 1 N at 1.46 Å", "H1, H2, H3, H4, H5, H6, H7 and H9": "1 C at 1.08 to 1.10 Å", "H8": "1 O at 1.02 Å, facing 1 O at 1.57 Å (O–H···O 175°)", "O1": "1 H at 1.02 Å and 1 C at 1.31 Å", "O2 and O4": "1 N at 1.23 Å", "O3": "1 C at 1.23 Å", "N": "2 O at 1.23 Å (124° apart) and 1 C at 1.46 Å"}, "lowest_mixture_of_other_formulas": [{"formula": "(NH4)2CO3·H2O", "space_group": "Pnma", "share_of_atoms": 0.37, "formation_energy_eV_per_atom": -0.855, "structure_is_from": "OQMD"}, {"formula": "C", "share_of_atoms": 0.37}, {"formula": "H2O", "space_group": "R-3", "share_of_atoms": 0.261, "formation_energy_eV_per_atom": -1.067, "structure_is_from": "the Materials Project"}], "energy_above_that_mixture_meV_per_atom": 322}, "measured": ["Measured at 294 K: a = 7.225 Å, b = 8.222 Å, c = 8.647 Å, α = 74.21°, β = 75.65° and γ = 67.96° (Acta Crystallographica E, 2007; COD 2212229). The relaxed volume is 7.6% smaller. In the measured cell, the relaxed fractional coordinates put every atom but H within 0.14 Å of its measured place, and every H within 0.27 Å. A measured place of H is often rough, above all where it was found with X-rays, which hardly see H and put it too near the atom that it is bonded to.", "Measured: volume 9.83 Å³/atom (294 K, diffraction).", "Measured: volume 9.14 Å³/atom (100 K, diffraction)."], "structure": {"cell": {"a": 6.945, "b": 8.096, "c": 8.408, "alpha": 75.65, "beta": 76.07, "gamma": 67.55}, "sites": [["C", "2i", 0.1073, 0.3609, 0.248], ["C", "2i", 0.183, 0.179, 0.3562], ["C", "2i", 0.1929, 0.1709, 0.5216], ["C", "2i", 0.2277, 0.0288, 0.1146], ["C", "2i", 0.2457, 0.0193, 0.291], ["C", "2i", 0.2558, 0.0065, 0.6288], ["C", "2i", 0.2836, 0.4193, 0.1372], ["C", "2i", 0.3085, 0.8571, 0.4031], ["C", "2i", 0.3101, 0.8468, 0.5701], ["H", "2i", 0.0025, 0.3652, 0.1671], ["H", "2i", 0.0144, 0.4653, 0.3238], ["H", "2i", 0.064, 0.1024, 0.0953], ["H", "2i", 0.1502, 0.2966, 0.5666], ["H", "2i", 0.2663, 0.0021, 0.7563], ["H", "2i", 0.2768, 0.8957, 0.0812], ["H", "2i", 0.3235, 0.1033, 0.0277], ["H", "2i", 0.3466, 0.6175, 0.9864], ["H", "2i", 0.3624, 0.7154, 0.6483], ["O", "2i", 0.2195, 0.5873, 0.0573], ["O", "2i", 0.3054, 0.5681, 0.4266], ["O", "2i", 0.4688, 0.319, 0.1228], ["O", "2i", 0.4733, 0.3429, 0.7726], ["N", "2i", 0.3844, 0.6827, 0.3474]], "relaxed_in": "r²SCAN+rVV10", "before_relaxation": {"source": "a measured one from the Crystallography Open Database", "space_group": "P-1", "cell": {"a": 7.225, "b": 8.222, "c": 8.647, "alpha": 74.21, "beta": 75.65, "gamma": 67.96}, "sites": [["C", "2i", 0.113, 0.3621, 0.2426], ["C", "2i", 0.1831, 0.1802, 0.3524], ["C", "2i", 0.1937, 0.1708, 0.5121], ["C", "2i", 0.2225, 0.0275, 0.1222], ["C", "2i", 0.2403, 0.0234, 0.2928], ["C", "2i", 0.2575, 0.009, 0.6185], ["C", "2i", 0.2843, 0.418, 0.1332], ["C", "2i", 0.3051, 0.8641, 0.4046], ["C", "2i", 0.3126, 0.8528, 0.5642], ["H", "2i", 0.0243, 0.3595, 0.1761], ["H", "2i", 0.0352, 0.4506, 0.3094], ["H", "2i", 0.0836, 0.0841, 0.1074], ["H", "2i", 0.1568, 0.2765, 0.5492], ["H", "2i", 0.2629, 0.0061, 0.7256], ["H", "2i", 0.2695, 0.9073, 0.1042], ["H", "2i", 0.3031, 0.0936, 0.046], ["H", "2i", 0.3225, 0.6099, 0.9963], ["H", "2i", 0.354, 0.7422, 0.6337], ["O", "2i", 0.2238, 0.5822, 0.0488], ["O", "2i", 0.2996, 0.5797, 0.4254], ["O", "2i", 0.4596, 0.3231, 0.1241], ["O", "2i", 0.4809, 0.3321, 0.7616], ["N", "2i", 0.3797, 0.692, 0.3506]]}}, "notes_on_the_results": {"notes": ["DFT reaches this structure both by itself and after a learned potential has taken the relaxation's first steps. No distortion of lower symmetry was looked for, except any that an order of spins or orbitals brings, so the crystal may be unstable against one.", "Its volume ends 8% smaller than in the measured structure from which it began. The calculation leaves out thermal and zero-point expansion.", "The strongest bonds, judged by their lengths, form separate C₉H₉O₄N groups, and the shortest contact between those is H–O at 1.57 Å. Between atoms other than H it is O–O at 2.58 Å.", "No moments survive from a start with parallel spins.", "The band gap is indirect, from the zone-boundary point k = (0, 0, 0.5) to a point near k = (0.3, 0.29, 0.43). The least direct gap lies at the zone-boundary point k = (0, 0, 0.5). Here k is in the reciprocal axes of the conventional cell."]}, "run_times": {"relaxation_and_ground_state": ["The learned potential PET-MAD, first guess at the structure, which DFT may not use (46 atoms): 29 s on 4 vCPUs (AMD EPYC).", "r²SCAN+rVV10 single point, 2 runs (46 atoms, 24 k-points, spin-polarised): 11 to 16 s each on 16 vCPUs.", "r²SCAN+rVV10 relaxation, 3 runs (46 atoms): from 21 s (18 k-points, 13 steps) to 33 s (24 k-points, 15 steps) on 16 vCPUs, summing to 85 s.", "r²SCAN+rVV10 single point with band energies, 2 runs (46 atoms, 24 k-points): 9 s (bands at 22 k-points) and 78 s (bands at 117 k-points) on 16 vCPUs (Intel Xeon).", "Together these used 55 vCPU-minutes."]}}